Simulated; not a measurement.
{"formula": "Y2MgSn2", "space_group": "P4/mbm", "property": "Bader charges", "method": {"name": "r²SCAN, with Bader's analysis of the density", "program": "our DFT code", "known_error": "In our tests on over 100 crystals, our DFT code's and VASP's mean charges of an element differed by 0.01 e in the median, and by about 0.3 e at most, in perchlorates, where our DFT code's match a calculation with all the electrons."}, "notes": ["A Bader charge is not an oxidation state: in a salt it's usually smaller, and in an alloy it also counts how the atoms share the space.", "Our own script averages the atoms' charges, and gives any maximum of the density on a bond between two like atoms of a non-metal or metalloid to those atoms.", "Electrons between the atoms, as in an electride, count as an atom's unless the density has a maximum there.", "The values leave out spin–orbit coupling."], "values": {"mean_charges_e": {"Y": 1.51, "Mg": 1.11, "Sn": -2.06}, "mean_basin_volumes_Å3": {"Y": 18.8, "Mg": 12.8, "Sn": 40.9}}, "structure": {"cell": {"a": 7.662, "c": 4.502}, "sites": [["Y", "4g", 0.1749, 0.6749, 0], ["Mg", "2b", 0, 0, 0.5], ["Sn", "4h", 0.3691, 0.8691, 0.5]], "relaxed_in": "r²SCAN", "starting_structure": "a calculated one, made by putting other elements into a structure from the Materials Project or the Crystallography Open Database and relaxing it with the learned potential PET-OMat"}, "ground_state": {"method": "r²SCAN", "program": "our DFT code", "energy_above_hull_meV_per_atom": 15, "magnetic_order": "none"}, "run_times": {"this_property": ["Our DFT code, r²SCAN single point with Bader charges (10 atoms, 350 k-points): 27 s on 4 vCPUs (AMD EPYC)."]}}